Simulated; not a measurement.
{"formula": "GaSbO4", "space_group": "Cmmm", "property": "effective masses", "method": {"name": "r²SCAN without spin–orbit coupling or phonons, as the bare bands' conductivity masses, averaged over each edge's carriers at 300 K", "program": "The DFT code and BoltzTraP2 26.3.1", "known_error": "In our tests against HSE06 with spin–orbit coupling, r²SCAN's mean masses were 8% off for the electrons of 12 semiconductors and 13% off for the holes of nine, which were mostly too light."}, "notes": ["A carrier's mass is the harmonic mean over directions.", "The distance to the next band is the least at one k-point, among the states within 0.1 eV of the edge.", "The remaining notes are on the crystal's structure and ground state.", "The gap in r²SCAN is typically 20 to 30% too narrow, by our tests."], "structure": {"cell": {"a": 6.38, "b": 6.614, "c": 3.063}, "sites": [["Ga", "2a", 0, 0, 0], ["Sb", "2c", 0.5, 0, 0.5], ["O", "4h", 0.1935, 0, 0.5], ["O", "4i", 0, 0.3052, 0]], "relaxed_in": "r²SCAN", "starting_structure": "a calculated one from the Materials Project"}, "values": {"electron_mass_mₑ": 0.25, "electron_masses_by_direction_mₑ": {"along c": 0.22, "along a": 0.23, "along b": 0.3}, "electron_density_of_states_mass_mₑ": 0.25, "effective_density_of_conduction_states_at_300_K_per_cm3": 3.1e+18, "conduction_bottom_at": "Γ", "distance_to_the_next_conduction_band_eV": 4.14, "hole_mass_mₑ": 1.5, "hole_masses_by_direction_mₑ": {"along a": 1.1, "along b": 1.7, "along c": 1.9}, "hole_density_of_states_mass_mₑ": 1.4, "effective_density_of_valence_states_at_300_K_per_cm3": 4.4e+19, "valence_top_at": "Γ", "distance_to_the_next_valence_band_eV": 0.6}, "ground_state": {"method": "r²SCAN", "program": "dft", "energy_above_hull_meV_per_atom": 0, "magnetic_order": "none"}, "run_times": {"this_property": ["r²SCAN single point with band energies, 6 runs (6 atoms, 128 k-points): from 5 s (bands at 142 k-points) to 7 s (bands at 320 k-points) on 4 vCPUs (AMD EPYC), summing to 36 s.", "BoltzTraP2, band interpolation and Boltzmann transport (6 atoms, 2 bands, 385 irreducible k-points): 39 s on 4 vCPUs (AMD EPYC).", "Together these used 5.0 vCPU-minutes."]}}